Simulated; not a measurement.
{"formula": "MgIn2VF6", "space_group": "Fm-3m", "property": "effective masses", "method": {"name": "r²SCAN+U without spin–orbit coupling or phonons, as the bare bands' conductivity masses, averaged over each edge's carriers at 300 K", "program": "The DFT code and BoltzTraP2 26.3.1"}, "notes": ["The distance to the next band is the least at one k-point, among the states within 0.1 eV of the edge.", "A density-of-states mass is that of one band with both spins which would hold as many carriers.", "Spin–orbit coupling on its heavy atoms can change the masses markedly.", "The moments are held in their order, which a real crystal may have lost at 300 K. Another order, even of nearly the same energy, can halve or double a heavy mass.", "These masses can depend strongly on the U, and with the same U two codes differed by a quarter in one of our tests. Real carriers in such a crystal may hop as small polarons, which are left out.", "The remaining notes are on the crystal's structure and ground state.", "In our tests on five chlorides and bromides, the gap in r²SCAN with a U was up to 1.5 eV too narrow. We have tested no fluoride, whose gap may be several eV too narrow.", "r²SCAN+U can choose the wrong magnetic order, or give one to a crystal that really has none."], "caution": "Some of these results are doubtful; see the notes after them.", "values": {"electron_mass_mₑ": 0.42, "electron_density_of_states_mass_mₑ": 0.64, "effective_density_of_conduction_states_at_300_K_per_cm3": 1.3e+19, "conduction_bottom_at": "X", "distance_to_the_next_conduction_band_of_its_spin_eV": 1.27, "distance_to_the_conduction_bottom_of_the_other_spin_eV": 0.11, "hole_mass_mₑ": 36, "hole_density_of_states_mass_mₑ": 32, "effective_density_of_valence_states_at_300_K_per_cm3": 4.4e+21, "valence_top_at": "X", "distance_to_the_next_valence_band_of_its_spin_eV": 0.0, "distance_to_the_valence_top_of_the_other_spin_eV": 1.36}, "structure": {"cell": {"a": 8.254}, "sites": [["Mg", "4a", 0, 0, 0], ["In", "8c", 0.25, 0.25, 0.25], ["V", "4b", 0.5, 0.5, 0.5], ["F", "24e", 0.244, 0, 0]], "relaxed_in": "r²SCAN+U (U = 1 eV on V)", "starting_structure": "a calculated one from the Alexandria database"}, "ground_state": {"method": "r²SCAN+U", "program": "dft", "energy_above_hull_meV_per_atom": 76, "magnetic_order": "ferromagnetic", "kind_of_order_is_decided_in_this_method": false}, "notes_on_the_results": {"notes": ["Two bands of one spin meet at the valence top.", "The remaining notes are on the crystal's structure and ground state.", "The magnetic order is undecided, since the lowest states are too close to rank with confidence.", "The gap depends on the order: in r²SCAN+U and on the same k-points, another state, with opposed spins and no net moment, has a gap that is 0.07 eV wider."], "on_the_method": {"known_error": "We have no test on magnets or on bands as narrow as its holes', whose masses depend strongly on the functional and the U, and whose real carriers often hop as small polarons."}}, "run_times": {"this_property": ["r²SCAN+U single point with band energies, 2 runs (10 atoms, 8×8×8 k-mesh, spin-polarised): 12 s (bands at 20 k-points) and 13 s (bands at 1 k-point) on 4 vCPUs (AMD EPYC).", "r²SCAN+U single point with band energies, 5 runs (10 atoms, 8×8×8 k-mesh, spin-polarised): from 8 s (bands at 54 k-points) to 21 s (bands at 320 k-points) on 16 vCPUs (AMD EPYC), summing to 66 s.", "BoltzTraP2, band interpolation and Boltzmann transport (10 atoms, 5 bands, 244 irreducible k-points): 11 s on 4 vCPUs (AMD EPYC).", "Together these used 20 vCPU-minutes."]}}